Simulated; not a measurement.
{"fragment": "SiH2I2", "formula": "SiH2I2", "covered_by": "Cl*, 14 in the cell, or 9.2 a nm²", "face": "TaSi₂(10-12)", "about": "Part of a network of reactions for the thermal atomic layer deposition of TaSi2 on itself. The slab was cut from the crystal at rev-vdW-DF2's lattice (a = 4.800, c = 6.586 Å), and is 7.6 Å thick, with its lowest 52% of atoms held and Si outermost. In rev-vdW-DF2 it had the lowest surface energy of 24 endings of 6 low-index faces that aren't polar, each in its smallest cell, at chemical potentials midway between those of the film's equilibria with its two neighbouring solids. In rev-vdW-DF2's tests of this slab with Cl, CO and an adatom, a finer k-mesh than the energies' moved an energy of adsorption by up to 0.009 eV (0.6%), a wider cell (where the site was the same) by 0.01 eV (0.7%), and more held layers by 0.06 eV (3.8%), where the percentages are of those energies' mean size.", "method": "Plane-wave PAW DFT in our DFT code. rev-vdW-DF2 made the structures and vibrations, from starts that learned potentials proposed, and r²SCAN+rVV10, optB88-vdW and RPBE are single points on those structures. optB88-vdW is close kin to rev-vdW-DF2, so their agreement shows little. RPBE has no dispersion, so it binds large fragments too weakly, to the slab and to each other. A star marks what is adsorbed. Energies are electronic, with no zero-point energy unless they say so. PET-MAD ran with D3 dispersion. The slab is Ta27Si60, with its lowest 45 atoms held, in a cell of 1.53 nm² by 27.5 Å, with a dipole correction. Its k-mesh is 2×2 shifted for structures and 3×3 shifted for energies, which are extrapolated from a Gaussian smearing of 0.2 eV. Each energy had a search for lower electronic states. rev-vdW-DF2's also tested for a magnet, and the other methods have spin only where it found one. In a bond or a structure the slab's atoms are marked (s) and the layer's (l), and z is from the slab's highest atom under the layer alone. Atoms count as bonded within 1.22 times the sum of their covalent radii plus 0.1 Å, and hollows of different stacking aren't told apart. Wavenumbers are with the slab held still, so by the reduced mass the stretch of a bond to one of its atoms is too low, by up to about half where that atom is much the lighter. The layer is held still too, so the stretch of a heavy atom's bond to one of its light atoms can be several times too low. The layer's copies are spectators, and whatever the equation names is added to them. Every structure has that same count, which stay whole on the slab but are arranged anew, and its energy is taken against the layer alone, as its own search arranged it, which needn't be the lowest way. What is added can squeeze the spectators into the rest of a small cell, which can cost more than on a wide face at this coverage. Only a metal atom that is added, bare or in a complex, may bond to spectators, and not if one of its ligands is their like. Any other bond to one counts as another species, and so as another step. Whether such a layer would form, or last at a process's temperature, isn't tested here.", "the_layer_alone_in_rev-vdW-DF2": {"copies_by_their_bonds": {"Cl to 1 Si and 1 Ta": 8, "Cl to 1 Si": 6}, "it_rebuilds_the_face": "It moves atoms of the slab by up to about 1.4 Å."}, "known_errors": ["Against 9 binding energies of H, O and small molecules on Ru, Rh and Ir, derived from measurements, the mean absolute error was 0.33 eV (29% of the mean size) in rev-vdW-DF2, 0.49 (43%) in r²SCAN+rVV10, 0.33 (29%) in optB88-vdW and 0.29 (25%) in RPBE. In rev-vdW-DF2, all of them were too strong. RPBE's error is mostly that of NH₃ and two alkanes, which it binds too weakly or not at all. In rev-vdW-DF2, 7 differences between them of over 0.2 eV (0.61 on average) were 25% off, and 100% had the right sign. So rev-vdW-DF2 missed our pass mark (0.2 eV and 25%, with differences under 50% off and 85% right in sign). Trends between faces are barely tested. No measured case had a halogen, a precursor or a large ligand, or was on Mo or a compound.", "That check is of clean faces. Among spectators only two values were checked, water's binding among O on Ru and CO's barrier to burning among O on Rh (with 0.44 of a layer, against the measured 0.5), and the mean absolute error was 0.18 eV (20% of the mean size) in rev-vdW-DF2, 0.33 (37%) in r²SCAN+rVV10, 0.18 (21%) in optB88-vdW and 0.27 (30%) in RPBE. These are too few for a pass.", "A lower arrangement may exist. A fragment that is no step's reactant has seldom had such a start.", "Of 161 random states and tops on covered faces, a search twice as long from another seed found one lower by over 0.1 eV for 29 (18%), by 1.12 eV at most, and only a higher one for 25. It found one for 1 of the 2 that had none.", "In 14 random cases with no spin in the narrower cells, VASP's r²SCAN+rVV10 gave the saddles' heights over their two ends within 0.008 eV of this program's on average (1.0% of their mean size), and 0.04 eV at worst."], "search": "The learned potential PET-MAD relaxed 112 starts, and then 96 changes to the lowest. The starts brought the free molecule down onto the layer or into a hole in it, or took its poses from the clean face, so a lower form may lie behind a barrier. Some were set aside, as it broke up (16 starts); one of the slab's atoms left its site (11 starts); it bonded to a spectator (2 starts); a spectator rose out of contact with the slab (2 starts). Another learned potential relaxed the lowest again. DFT relaxed 4 of the proposed structures.", "reaction": "SiH2I2(g) → SiH2I2*", "its_energy_eV": {"covered": {"rev-vdW-DF2": -0.35, "r²SCAN+rVV10": -0.37, "optB88-vdW": -0.48, "RPBE": 0.18, "range": "0.66 eV, 191% of their mean size (0.13 eV without RPBE)", "signs": "differ, but only by RPBE's"}, "clean": {"rev-vdW-DF2": -1.16, "r²SCAN+rVV10": -1.15, "optB88-vdW": -1.14, "RPBE": 0.06}}, "rise_from_the_clean_face_eV": {"rev-vdW-DF2": 0.81, "r²SCAN+rVV10": 0.78, "optB88-vdW": 0.66, "RPBE": 0.12, "range": "0.69 eV, 116% of their mean size (0.15 eV without RPBE)", "signs": "agree"}, "in_rev-vdW-DF2": {"bonded": "it lies clear of the slab", "bonded_on_the_clean_face": "I to 1 Si and 1 Ta; Si to 1 Si; I to 1 Ta", "bonds_to_the_slab_Å": "none, and the nearest contact is 4.49 Å", "own_bonds_Å": {"I1–Si2": 2.46, "Si2–H3": 1.49, "Si2–H4": 1.48, "Si2–I5": 2.46}, "bader_charge_e": 0.04, "bader_charges_e": {"I1": -0.5, "Si2": 2.28, "H3": -0.62, "H4": -0.61, "I5": -0.51}, "work_function_eV": {"the_layer_alone": 5.46, "with_it": 5.49}, "wavenumbers_cm-1": "6 13 15 25 27 65 82 311 374 481 638 758 896 2178 2207", "to_the_nearest_spectators_Å": ["H4–Cl(l) 2.99", "H4–Cl(l) 3.05", "I5–Cl(l) 3.81"], "structure_Å": "I1 0.00 0.00 4.36; Si2 2.08 -1.29 4.62; H3 2.82 -0.72 5.78; H4 2.85 -1.19 3.35; I5 1.65 -3.66 5.08; Cl(l) 3.74 -2.28 0.72; Cl(l) 3.89 1.02 1.54; Cl(l) 0.58 -2.78 1.53"}, "notes": ["SiH2I2* is bound differently on the clean face (I to 1 Si and 1 Ta; Si to 1 Si; I to 1 Ta), so the two faces' values are of unlike states."], "doubts": ["Some of these results are doubtful; see the notes after them."], "notes_on_the_results": {"doubts": ["SiH2I2*, with the layer, moves an atom of the slab by about 2.0 Å, so it doesn't simply lie on the face as that was cut.", "On PET-MAD 21 of 112 starts of SiH2I2* broke up, so it may split where it reaches the slab, as most of those starts put it in a ready hole in the layer. Its state is only the lowest that stayed whole.", "In rev-vdW-DF2 3 of 5 starts of SiH2I2* on the clean face didn't stay as they were. The lowest of those became SiHI* + H* + I*, 0.74 eV below the given state, which may be short-lived.", "On PET-MAD 26 of 112 starts of SiH2I2* on the clean face broke up, so it may split as it lands. Its state is only the lowest that stayed whole.", "The layer itself may not last. In rev-vdW-DF2 a structure of it in which one of the slab's atoms left its site lay 0.32 eV lower, and was set aside."]}, "run_times": ["a search for a fragment's layers with the learned potential PET-MAD (108 atoms): 3,490 s on 16 vCPUs (AMD EPYC).", "anneals by molecular dynamics, and relaxations with a learned potential, and not DFT (101 atoms): 125 s on one shared H100.", "relaxations with a learned potential, and not DFT, 2 runs (101 to 106 atoms): 1 to 2 s each on one shared H100.", "rev-vdW-DF2 relaxation of a slab in our DFT code, 9 runs (101 to 106 atoms): 64 to 501 s each on 16 vCPUs (AMD EPYC, Intel Xeon).", "rev-vdW-DF2 single point on a slab in our DFT code, with a search for lower electronic states, 6 runs (101 to 106 atoms): 53 to 532 s each on 16 vCPUs (AMD EPYC).", "a search for a fragment's poses with the learned potential PET-MAD (92 atoms): 1,098 s on 16 vCPUs (AMD EPYC).", "a search for a fragment's poses among spectators with the learned potential PET-MAD (106 atoms): 839 s on 16 vCPUs (Intel Xeon).", "r²SCAN+rVV10 single point on a slab in our DFT code, with a search for lower electronic states, 3 runs (101 to 106 atoms): 203 to 284 s each on 16 vCPUs (AMD EPYC).", "optB88-vdW single point on a slab in our DFT code, with a search for lower electronic states, 3 runs (101 to 106 atoms): 67 to 220 s each on 16 vCPUs (AMD EPYC, Intel Xeon).", "RPBE single point on a slab in our DFT code, with a search for lower electronic states, 3 runs (101 to 106 atoms): 68 to 97 s each on 16 vCPUs (AMD EPYC).", "rev-vdW-DF2 force constants of an adsorbate by finite differences in our DFT code (106 atoms): 668 s on 16 vCPUs (AMD EPYC)."]}